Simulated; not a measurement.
{"material": "I4/mcm Zr₂Ni(101) on P4/mmm TaRu(110)", "family": "joints between two conductors", "design": {"substrate": "TaRu", "film": "Zr2Ni", "fit": 1}, "method": "One abrupt interface between two stoichiometric slabs in vacuum, at 0 K, with the film strained to the substrate. Indices are on the axes of each space group's standard setting. Each crystal was relaxed beforehand in r²SCAN+rVV10 in VASP. The learned potential PET-MAD ranked its faces and endings, and with D3 chose the arrangement, and but for magnetic metals and some other magnets set the film's thinning and inner displacements and each slab's far face, which DFT holds as they are. r²SCAN+rVV10 in our DFT code (PAW, 480 eV, dipole correction) relaxed up to 6 Å on each side of the interface, and the same atoms of each slab alone, for up to three pairs of endings. The values are those of the pair with the highest work of separation less the cost of its two cuts, which is the potential's less what the bare slabs gain in DFT.", "check_against_measurements": {"summary": "The works were compared with published values for 30 pairs. The 6 pairs of solid elements, whose values rest on estimated surface energies, were 0.27 J/m² off (root mean square), but the 24 of a metal on a carbide, nitride or boride, mostly measured as liquid drops and then raised by 28% (the median by which the solid metals' calculated surface energies exceed their liquids' measured surface tensions), were 1.3 J/m² too high on average, and their differences hardly beat predicting none (1.15 against 1.26 J/m²). The work functions of 41 faces, nearly all of elements, were 0.31 eV off, and 0.11 eV too low on average. Works between other compounds, and the distance, are unchecked. About a fifth of the library was added after this comparison: most of its magnets, ordered alloys and semimetals, every crystal of over 24 atoms, and those with Pr, Nd or a noble gas.", "properties": {"work of separation": {"bar": "missed, with an error in a change of 1.18 J/m², against a bar of 0.45 and 1.44 for predicting no change", "least_change_taken_as_resolved": "1.45 J/m²"}, "contact potential": {"bar": "missed, with an error in a change of 0.41 eV, against a bar of 0.30 and 0.82 for predicting no change", "least_change_taken_as_resolved": "0.45 eV"}}}, "warnings": ["Nothing tests how far the two crystals would react in time, or whether this interface could be grown. Other faces, endings or oxygen contents can give very different values."], "substrate": {"formula": "TaRu", "space_group": "P4/mmm", "lattice_lengths_A": [3.042, 3.042, 3.378], "face": "(110)", "cells_in_the_ending": 1, "outer_planes_before_relaxing": "TaRu, TaRu at 2.2 Å", "on_the_relaxed_bare_face": "each element's outermost atom lies at a depth of 0.0 Å for Ta and 0.2 Å for Ru", "bare_work_function_eV": 4.74}, "film": {"formula": "Zr2Ni", "space_group": "I4/mcm", "lattice_lengths_A": [6.451, 6.451, 5.235], "face": "(101)", "cells_in_the_ending": 1, "outer_planes_before_relaxing": "Zr, Ni at 0.3 Å, Zr at 0.7 Å, Zr at 2.0 Å", "on_the_relaxed_bare_face": "each element's outermost atom lies at a depth of 0.0 Å for Zr and 0.4 Å for Ni", "note": "The lattice lengths are the unstrained crystal's, and the bare levels the strained film's.", "bare_work_function_eV": 3.54}, "fit": "1 cell of Zr₂Ni(101) on 2 of TaRu(110), with [11-1] along [1-11], in 29.1 Å² and 42 atoms; the film is strained by +4.7% and +3.6% in the plane and −4.8% along its normal", "values": {"work_of_separation_J_per_m2": 4.54, "shortest_distance_across_A": 2.53, "contact_potential_eV": -1.2}, "standard_errors": {}, "definitions": {"work_of_separation_J_per_m2": "The energy to part the interface into two relaxed slabs, with the film still strained.", "shortest_distance_across_A": "The shortest distance between an atom of the substrate and one of the film.", "contact_potential_eV": "The film's work function less the substrate's, on the bare faces that join."}, "search": ["the learned potential PET-MAD, with D3's dispersion, relaxed 32 placings, and has a work of separation of 4.85 J/m² for this one", "TaRu ends, before relaxing and in one cell of its face, in TaRu, TaRu at 2.2 Å", "Zr₂Ni ends, before relaxing and in one cell of its face, in Zr, Ni at 0.3 Å, Zr at 0.7 Å, Zr at 2.0 Å"], "other_endings": [], "bonding": "shortest distance across 2.53 Å (Ni–Ta, the film's atom first); contacts within 1.17 times their covalent radii and 0.7 Å of both atoms' shortest: Ni–Ta 6.9 per nm² at 2.53–2.59 Å, Zr–Ru 10.3 per nm² at 2.54–3.13 Å, Zr–Ta 10.3 per nm² at 2.89–3.15 Å, Ni–Ru 6.9 per nm² at 2.90–2.93 Å", "structure": {"cell_A": [[3.378, 4.302, 0.0], [-3.378, 4.302, 0.0], [0.0, 0.0, 36.0]], "symbols": "Ta Ru Ta Ru Ta Ru Ta Ru Ta Ru Ta Ru Ta Ru Ta Ru Ta Ru Ta Ru Ta Ru Ta Ru Zr Ni Zr Zr Ni Zr Zr Ni Zr Zr Ni Zr Zr Ni Zr Zr Ni Zr", "substrate_atoms": 24, "positions_from_the_learned_potential_A": [[0.01, 2.15, 6.55], [1.7, 4.3, 6.75], [-0.0, 8.6, 8.72], [1.68, 2.15, 8.84], [0.0, 2.15, 10.94], [-1.69, 4.3, 10.95], [0.0, 8.47, 13.08], [1.52, 2.16, 13.09], [-0.01, 2.27, 15.28], [-1.88, 4.3, 15.22], [3.26, 4.21, 17.69], [-1.71, 6.42, 17.24], [0.01, 6.45, 6.55], [-1.68, 4.3, 6.75], [-0.0, 4.3, 8.72], [1.68, 6.45, 8.84], [0.0, 6.45, 10.94], [1.69, 4.3, 10.95], [-0.01, 4.45, 13.15], [-1.52, 2.15, 13.07], [0.03, 6.39, 15.28], [1.87, 4.34, 15.23], [0.07, 4.44, 17.35], [-1.52, 2.22, 17.38], [-0.75, 1.89, 29.45], [-1.77, 4.31, 29.15], [-0.62, 6.95, 28.88], [0.56, 4.31, 27.68], [-1.76, 2.53, 27.32], [0.55, 0.9, 27.02], [-0.68, 6.92, 25.71], [1.63, 5.18, 25.37], [-0.66, 3.46, 25.04], [0.52, 0.87, 23.8], [1.65, 3.45, 23.42], [0.59, 6.03, 23.09], [-0.7, 3.48, 21.86], [-1.66, 6.02, 21.56], [2.79, 4.29, 21.15], [0.56, 6.07, 19.81], [-1.6, 4.34, 19.34], [0.59, 2.5, 19.5]], "relaxed_positions_A": [[0.01, 2.15, 6.55], [1.7, 4.3, 6.75], [-0.0, 8.6, 8.72], [1.68, 2.15, 8.84], [0.0, 2.15, 10.94], [-1.69, 4.3, 10.95], [0.0, 8.52, 13.1], [1.54, 2.15, 13.09], [-0.0, 2.24, 15.31], [-1.89, 4.32, 15.24], [3.21, 4.33, 17.67], [-1.53, 6.45, 17.29], [0.01, 6.45, 6.55], [-1.68, 4.3, 6.75], [-0.0, 4.3, 8.72], [1.68, 6.45, 8.84], [0.0, 6.45, 10.94], [1.69, 4.3, 10.95], [-0.0, 4.38, 13.15], [-1.54, 2.15, 13.08], [0.02, 6.38, 15.21], [1.85, 4.32, 15.24], [-0.01, 4.34, 17.31], [-1.7, 2.23, 17.34], [-0.72, 1.93, 29.39], [-1.75, 4.35, 29.09], [-0.6, 6.99, 28.82], [0.59, 4.34, 27.62], [-1.73, 2.57, 27.26], [0.58, 0.93, 26.96], [-0.65, 6.96, 25.65], [1.65, 5.22, 25.32], [-0.63, 3.49, 24.98], [0.55, 0.89, 23.76], [1.65, 3.48, 23.38], [0.6, 6.04, 23.06], [-0.69, 3.47, 21.83], [-1.66, 5.99, 21.53], [2.8, 4.27, 21.13], [0.55, 6.01, 19.79], [-1.63, 4.34, 19.33], [0.58, 2.51, 19.47]], "largest_force_eV_per_A": 0.078}, "run_times": ["structure search with the learned potential PET-MAD and D3 (42 atoms): 133 s on 16 vCPUs (AMD EPYC).", "r²SCAN+rVV10 relaxation of a slab in our DFT code, 3 runs (18 to 42 atoms): 51 to 477 s each on 16 vCPUs (Intel Xeon).", "r²SCAN+rVV10 single point of a slab in our DFT code, 3 runs (18 to 42 atoms): 43 to 71 s each on 16 vCPUs (Intel Xeon)."]}